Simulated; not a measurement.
{"material": "amorphous Si₁O₁.₇₁N₀.₁₉ on GaN", "family": "amorphous insulators on GaN and silicon carbide", "design": {"channel": "GaN", "host": "Si", "guest": "Si", "share": 0.1, "nitrogen": 0.1}, "what": "one periodic stack of amorphous Si₁O₁.₇₁N₀.₁₉ and GaN(0001), with two interfaces", "formula": "Ga120H18N130O80Si43", "method": "Quenched from the melt with the learned potential PET-MAD, and partly relaxed in r²SCAN with the channel's inner planes held. The barriers use this stack's line-up, HSE06 edges for the channel, and dielectric-dependent PBE0 edges for the vibrating glass. The channel is two mirrored halves, whose backs are capped with hydrogen and face each other across a gap.", "check_against_measurements": {"summary": "Barriers for holes were compared with 18 photoemission values from three groups, mostly of simple oxides on GaN. A change of insulator within one group's values was 0.63 eV off, against 1.03 eV for predicting no change, but among the metal oxides alone it was hardly better than predicting no change. Barriers for electrons failed the same check (1.6 eV off, no better than no change), and oxynitrides, the interface's own dipole and the other properties are unchecked.", "properties": {"barrier for holes": {"bar": "missed, with an error in a change of 0.63 eV, where 0.5 was allowed and predicting no change gives 1.03", "least_change_taken_as_resolved": "0.65 eV"}}, "failed": {"barrier for electrons": "an error in a change of 1.63 eV, against a bar of 0.50 and 1.60 for predicting no change"}}, "known_limit": "Against 12 measured cases on GaN and SiC, ten of this method's conduction edges were within about 0.8 eV, as often high as low. MgO's was about 3 eV too low, and that of an oxide of Al and Ti 1.5 eV too high. So a change in the barrier for electrons between insulators was no better than predicting none.", "caveats": ["By our own rule, a cell is partly crystallised if its cations' strongest Bragg peak is over half a perfect crystal's. Glassy ones have 0.15 to 0.4 of it, and some lie between.", "The hybrid's gaps of these glasses can miss those of real films by about 2 eV either way. Silica's is 9.9 eV against a measured 8.9 (Afanas'ev and Stesmans, 2000), and MgO's barriers on GaN are 2.3 eV for holes and 0.1 for electrons, against a measured 1.2 and 2.8 (Supardan and colleagues, 2019)."], "against_photoemission": "This very pair wasn't compared. In the check's SiO₂ on GaN, the barrier for holes is within 0.1 eV of the median of 2 series of measurements (whose values span 1.2 eV). Nitrogen moves the valence edge, and this design may miss by another amount.", "quench_ps": 13.8, "partly_crystallised": false, "strongest_bragg_peak_of_the_cations": 0.162, "barriers_ev": {"electrons": 4.645, "holes": 0.747}, "r2scan_gap_at_one_k_point_ev": 0.496, "largest_force_left_ev_angstrom": 0.12, "structure_from_learned_potential": {"lattice_angstrom": [[9.567, 5.524, 0.0], [-9.567, 5.524, 0.0], [0.0, 0.0, 47.364]], "sites_fractional": [["Ga", 0.9898, 0.5146, 0.5952], ["Ga", 0.164, 0.841, 0.5885], ["Ga", 0.0074, 0.0022, 0.5941], ["Ga", 0.1656, 0.3442, 0.5881], ["Ga", 0.3298, 0.6706, 0.5924], ["Ga", 0.3305, 0.1763, 0.5909], ["Ga", 0.4956, 0.5093, 0.5935], ["Ga", 0.673, 0.8495, 0.5965], ["Ga", 0.4945, 0.0012, 0.5909], ["Ga", 0.6623, 0.3418, 0.5897], ["Ga", 0.8418, 0.6587, 0.5947], ["Ga", 0.8317, 0.1762, 0.5908], ["N", 0.1642, 0.6738, 0.5794], ["N", 0.3282, 0.0086, 0.5778], ["N", 0.1633, 0.1747, 0.5791], ["N", 0.3316, 0.5071, 0.5768], ["N", 0.5011, 0.8355, 0.5797], ["N", 0.4955, 0.3398, 0.5784], ["N", 0.6733, 0.6759, 0.5833], ["N", 0.8423, 0.0094, 0.5803], ["N", 0.658, 0.1701, 0.5781], ["N", 0.8247, 0.4957, 0.5752], ["N", 0.9944, 0.8333, 0.5786], ["N", 0.0001, 0.3489, 0.5804], ["Ga", 0.1661, 0.6663, 0.5377], ["Ga", 0.333, 0.0011, 0.5366], ["Ga", 0.1656, 0.1667, 0.5371], ["Ga", 0.3344, 0.5015, 0.5364], ["Ga", 0.5008, 0.8328, 0.5381], ["Ga", 0.4999, 0.3347, 0.5372], ["Ga", 0.6686, 0.6685, 0.5396], ["Ga", 0.8343, 0.0001, 0.5384], ["Ga", 0.6652, 0.1674, 0.537], ["Ga", 0.8327, 0.4998, 0.5359], ["Ga", 0.9978, 0.8325, 0.5372], ["Ga", 0.9993, 0.3362, 0.5377], ["N", 0.0, 0.5, 0.524], ["N", 0.1667, 0.8333, 0.524], ["N", 0.0, 0.0, 0.524], ["N", 0.1667, 0.3333, 0.524], ["N", 0.3333, 0.6667, 0.524], ["N", 0.3333, 0.1667, 0.524], ["N", 0.5, 0.5, 0.524], ["N", 0.6667, 0.8333, 0.524], ["N", 0.5, 0.0, 0.524], ["N", 0.6667, 0.3333, 0.524], ["N", 0.8333, 0.6667, 0.524], ["N", 0.8333, 0.1667, 0.524], ["Ga", 0.0, 0.5, 0.4827], ["Ga", 0.1667, 0.8333, 0.4827], ["Ga", 0.0, 0.0, 0.4827], ["Ga", 0.1667, 0.3333, 0.4827], ["Ga", 0.3333, 0.6667, 0.4827], ["Ga", 0.3333, 0.1667, 0.4827], ["Ga", 0.5, 0.5, 0.4827], ["Ga", 0.6667, 0.8333, 0.4827], ["Ga", 0.5, 0.0, 0.4827], ["Ga", 0.6667, 0.3333, 0.4827], ["Ga", 0.8333, 0.6667, 0.4827], ["Ga", 0.8333, 0.1667, 0.4827], ["N", 0.1667, 0.6667, 0.4692], ["N", 0.3333, 1.0, 0.4692], ["N", 0.1667, 0.1667, 0.4692], ["N", 0.3333, 0.5, 0.4692], ["N", 0.5, 0.8333, 0.4692], ["N", 0.5, 0.3333, 0.4692], ["N", 0.6667, 0.6667, 0.4692], ["N", 0.8333, 1.0, 0.4692], ["N", 0.6667, 0.1667, 0.4692], ["N", 0.8333, 0.5, 0.4692], ["N", 0.0, 0.8333, 0.4692], ["N", 1.0, 0.3333, 0.4692], ["Ga", 0.1667, 0.6667, 0.4279], ["Ga", 0.3333, 1.0, 0.4279], ["Ga", 0.1667, 0.1667, 0.4279], ["Ga", 0.3333, 0.5, 0.4279], ["Ga", 0.5, 0.8333, 0.4279], ["Ga", 0.5, 0.3333, 0.4279], ["Ga", 0.6667, 0.6667, 0.4279], ["Ga", 0.8333, 1.0, 0.4279], ["Ga", 0.6667, 0.1667, 0.4279], ["Ga", 0.8333, 0.5, 0.4279], ["Ga", 0.0, 0.8333, 0.4279], ["Ga", 1.0, 0.3333, 0.4279], ["N", 0.0, 0.5, 0.4144], ["N", 0.1667, 0.8333, 0.4144], ["N", 0.0, 0.0, 0.4144], ["N", 0.1667, 0.3333, 0.4144], ["N", 0.3333, 0.6667, 0.4144], ["N", 0.3333, 0.1667, 0.4144], ["N", 0.5, 0.5, 0.4144], ["N", 0.6667, 0.8333, 0.4144], ["N", 0.5, 0.0, 0.4144], ["N", 0.6667, 0.3333, 0.4144], ["N", 0.8333, 0.6667, 0.4144], ["N", 0.8333, 0.1667, 0.4144], ["Ga", 0.0, 0.5, 0.373], ["Ga", 0.1667, 0.8333, 0.373], ["Ga", 0.0, 0.0, 0.373], ["Ga", 0.1667, 0.3333, 0.373], ["Ga", 0.3333, 0.6667, 0.373], ["Ga", 0.3333, 0.1667, 0.373], ["Ga", 0.5, 0.5, 0.373], ["Ga", 0.6667, 0.8333, 0.373], ["Ga", 0.5, 0.0, 0.373], ["Ga", 0.6667, 0.3333, 0.373], ["Ga", 0.8333, 0.6667, 0.373], ["Ga", 0.8333, 0.1667, 0.373], ["N", 0.1667, 0.6667, 0.3595], ["N", 0.3333, 1.0, 0.3595], ["N", 0.1667, 0.1667, 0.3595], ["N", 0.3333, 0.5, 0.3595], ["N", 0.5, 0.8333, 0.3595], ["N", 0.5, 0.3333, 0.3595], ["N", 0.6667, 0.6667, 0.3595], ["N", 0.8333, 1.0, 0.3595], ["N", 0.6667, 0.1667, 0.3595], ["N", 0.8333, 0.5, 0.3595], ["N", 0.0, 0.8333, 0.3595], ["N", 1.0, 0.3333, 0.3595], ["H", 0.3333, 1.0, 0.338], ["H", 0.1667, 0.1667, 0.338], ["H", 0.3333, 0.5, 0.338], ["H", 0.5, 0.8333, 0.338], ["H", 0.6667, 0.6667, 0.338], ["H", 0.6667, 0.1667, 0.338], ["H", 0.8333, 0.5, 0.338], ["H", 0.0, 0.8333, 0.338], ["H", 1.0, 0.3333, 0.338], ["Ga", 0.0033, 0.4926, 0.9997], ["Ga", 0.1704, 0.8297, 0.0024], ["Ga", 0.0123, 0.9953, 0.9998], ["Ga", 0.17, 0.3282, 0.001], ["Ga", 0.3425, 0.666, 0.0007], ["Ga", 0.3356, 0.1603, 0.9995], ["Ga", 0.5021, 0.499, 0.0055], ["Ga", 0.6722, 0.8345, 0.0], ["Ga", 0.502, 0.9953, 0.0024], ["Ga", 0.6659, 0.3221, 0.9972], ["Ga", 0.8401, 0.6661, 0.0021], ["Ga", 0.8364, 0.158, 0.9987], ["N", 0.1693, 0.6583, 0.0124], ["N", 0.3377, 0.0, 0.0151], ["N", 0.1751, 0.1667, 0.0143], ["N", 0.3351, 0.4962, 0.0142], ["N", 0.5073, 0.831, 0.0156], ["N", 0.5028, 0.3305, 0.012], ["N", 0.6682, 0.6658, 0.0133], ["N", 0.8421, 0.9942, 0.0129], ["N", 0.6728, 0.1631, 0.0133], ["N", 0.8342, 0.4914, 0.0111], ["N", 0.0051, 0.8297, 0.0159], ["N", 0.0007, 0.3286, 0.0133], ["Ga", 0.1668, 0.6654, 0.0547], ["Ga", 0.3339, 0.0005, 0.0555], ["Ga", 0.1677, 0.1664, 0.055], ["Ga", 0.3324, 0.4995, 0.0556], ["Ga", 0.5013, 0.8334, 0.0557], ["Ga", 0.5, 0.3311, 0.0549], ["Ga", 0.6676, 0.6684, 0.0555], ["Ga", 0.8349, 0.9995, 0.0544], ["Ga", 0.6681, 0.1663, 0.0545], ["Ga", 0.8333, 0.498, 0.0542], ["Ga", 0.0011, 0.8342, 0.0558], ["Ga", 0.9994, 0.3323, 0.0547], ["N", 0.0, 0.5, 0.0683], ["N", 0.1667, 0.8333, 0.0683], ["N", 0.0, 0.0, 0.0683], ["N", 0.1667, 0.3333, 0.0683], ["N", 0.3333, 0.6667, 0.0683], ["N", 0.3333, 0.1667, 0.0683], ["N", 0.5, 0.5, 0.0683], ["N", 0.6667, 0.8333, 0.0683], ["N", 0.5, 0.0, 0.0683], ["N", 0.6667, 0.3333, 0.0683], ["N", 0.8333, 0.6667, 0.0683], ["N", 0.8333, 0.1667, 0.0683], ["Ga", 0.0, 0.5, 0.1097], ["Ga", 0.1667, 0.8333, 0.1097], ["Ga", 0.0, 0.0, 0.1097], ["Ga", 0.1667, 0.3333, 0.1097], ["Ga", 0.3333, 0.6667, 0.1097], ["Ga", 0.3333, 0.1667, 0.1097], ["Ga", 0.5, 0.5, 0.1097], ["Ga", 0.6667, 0.8333, 0.1097], ["Ga", 0.5, 0.0, 0.1097], ["Ga", 0.6667, 0.3333, 0.1097], ["Ga", 0.8333, 0.6667, 0.1097], ["Ga", 0.8333, 0.1667, 0.1097], ["N", 0.1667, 0.6667, 0.1232], ["N", 0.3333, 1.0, 0.1232], ["N", 0.1667, 0.1667, 0.1232], ["N", 0.3333, 0.5, 0.1232], ["N", 0.5, 0.8333, 0.1232], ["N", 0.5, 0.3333, 0.1232], ["N", 0.6667, 0.6667, 0.1232], ["N", 0.8333, 1.0, 0.1232], ["N", 0.6667, 0.1667, 0.1232], ["N", 0.8333, 0.5, 0.1232], ["N", 0.0, 0.8333, 0.1232], ["N", 1.0, 0.3333, 0.1232], ["Ga", 0.1667, 0.6667, 0.1645], ["Ga", 0.3333, 1.0, 0.1645], ["Ga", 0.1667, 0.1667, 0.1645], ["Ga", 0.3333, 0.5, 0.1645], ["Ga", 0.5, 0.8333, 0.1645], ["Ga", 0.5, 0.3333, 0.1645], ["Ga", 0.6667, 0.6667, 0.1645], ["Ga", 0.8333, 1.0, 0.1645], ["Ga", 0.6667, 0.1667, 0.1645], ["Ga", 0.8333, 0.5, 0.1645], ["Ga", 0.0, 0.8333, 0.1645], ["Ga", 1.0, 0.3333, 0.1645], ["N", 0.0, 0.5, 0.178], ["N", 0.1667, 0.8333, 0.178], ["N", 0.0, 0.0, 0.178], ["N", 0.1667, 0.3333, 0.178], ["N", 0.3333, 0.6667, 0.178], ["N", 0.3333, 0.1667, 0.178], ["N", 0.5, 0.5, 0.178], ["N", 0.6667, 0.8333, 0.178], ["N", 0.5, 0.0, 0.178], ["N", 0.6667, 0.3333, 0.178], ["N", 0.8333, 0.6667, 0.178], ["N", 0.8333, 0.1667, 0.178], ["Ga", 0.0, 0.5, 0.2193], ["Ga", 0.1667, 0.8333, 0.2193], ["Ga", 0.0, 0.0, 0.2193], ["Ga", 0.1667, 0.3333, 0.2193], ["Ga", 0.3333, 0.6667, 0.2193], ["Ga", 0.3333, 0.1667, 0.2193], ["Ga", 0.5, 0.5, 0.2193], ["Ga", 0.6667, 0.8333, 0.2193], ["Ga", 0.5, 0.0, 0.2193], ["Ga", 0.6667, 0.3333, 0.2193], ["Ga", 0.8333, 0.6667, 0.2193], ["Ga", 0.8333, 0.1667, 0.2193], ["N", 0.1667, 0.6667, 0.2328], ["N", 0.3333, 1.0, 0.2328], ["N", 0.1667, 0.1667, 0.2328], ["N", 0.3333, 0.5, 0.2328], ["N", 0.5, 0.8333, 0.2328], ["N", 0.5, 0.3333, 0.2328], ["N", 0.6667, 0.6667, 0.2328], ["N", 0.8333, 1.0, 0.2328], ["N", 0.6667, 0.1667, 0.2328], ["N", 0.8333, 0.5, 0.2328], ["N", 0.0, 0.8333, 0.2328], ["N", 1.0, 0.3333, 0.2328], ["H", 0.3333, 1.0, 0.2544], ["H", 0.1667, 0.1667, 0.2544], ["H", 0.3333, 0.5, 0.2544], ["H", 0.5, 0.8333, 0.2544], ["H", 0.6667, 0.6667, 0.2544], ["H", 0.6667, 0.1667, 0.2544], ["H", 0.8333, 0.5, 0.2544], ["H", 0.0, 0.8333, 0.2544], ["H", 1.0, 0.3333, 0.2544], ["N", 0.2701, 0.3342, 0.8251], ["O", 0.0589, 0.3218, 0.7002], ["Si", 0.747, 0.0678, 0.649], ["O", 0.5945, 0.1777, 0.8191], ["Si", 0.9433, 0.9655, 0.8446], ["Si", 0.8006, 0.0116, 0.9382], ["O", 0.7942, 0.7791, 0.8785], ["O", 0.3151, 0.8702, 0.8851], ["O", 0.8691, 0.371, 0.793], ["O", 0.7904, 0.3862, 0.6695], ["Si", 0.0369, 0.3837, 0.7303], ["Si", 0.1629, 0.8127, 0.8993], ["N", 0.5933, 0.2267, 0.7127], ["Si", 0.9227, 0.8823, 0.8993], ["Si", 0.6551, 0.2412, 0.6817], ["O", 0.6233, 0.2762, 0.9602], ["Si", 0.4238, 0.4484, 0.8088], ["Si", 0.6404, 0.6617, 0.8912], ["O", 0.0488, 0.3057, 0.7986], ["Si", 0.8107, 0.6548, 0.9347], ["O", 0.5063, 0.3622, 0.8062], ["Si", 0.4847, 0.3582, 0.6464], ["Si", 0.3075, 0.499, 0.6457], ["N", 0.0243, 0.0663, 0.8152], ["Si", 0.4703, 0.9492, 0.8973], ["Si", 0.3536, 0.5443, 0.7502], ["O", 0.2597, 0.7361, 0.7815], ["N", 0.4851, 0.9249, 0.793], ["O", 0.8518, 0.712, 0.9664], ["Si", 0.4374, 0.6497, 0.8511], ["Si", 0.0576, 0.2349, 0.6722], ["O", 0.0914, 0.0229, 0.9648], ["O", 0.394, 0.5016, 0.7796], ["O", 0.0942, 0.9846, 0.6277], ["O", 0.3354, 0.2072, 0.6316], ["O", 0.008, 0.4457, 0.9521], ["O", 0.2005, 0.2165, 0.773], ["Si", 0.2408, 0.3595, 0.8592], ["Si", 0.4969, 0.8328, 0.951], ["O", 0.0745, 0.294, 0.8625], ["O", 0.4253, 0.9644, 0.6266], ["O", 0.1462, 0.3526, 0.6466], ["Si", 0.335, 0.815, 0.8117], ["O", 0.8006, 0.1983, 0.627], ["Si", 0.9906, 0.8724, 0.7367], ["O", 0.5057, 0.0856, 0.9163], ["O", 0.8956, 0.1177, 0.6664], ["O", 0.1756, 0.9783, 0.7839], ["O", 0.8656, 0.5766, 0.7745], ["O", 0.6504, 0.4352, 0.6298], ["O", 0.7456, 0.4554, 0.8269], ["O", 0.1865, 0.8455, 0.9648], ["O", 0.8434, 0.5246, 0.9307], ["O", 0.4304, 0.7148, 0.7477], ["O", 0.3795, 0.7374, 0.8348], ["Si", 0.9892, 0.5313, 0.9238], ["Si", 0.231, 0.0996, 0.7593], ["Si", 0.1367, 0.2291, 0.8035], ["O", 0.2299, 0.8547, 0.8277], ["O", 0.7342, 0.0227, 0.9086], ["O", 0.1949, 0.9586, 0.9162], ["Si", 0.6168, 0.092, 0.7939], ["O", 0.6198, 0.1687, 0.7649], ["Si", 0.4019, 0.8336, 0.7619], ["N", 0.6174, 0.0744, 0.6688], ["O", 0.5221, 0.2736, 0.8593], ["O", 0.1276, 0.0247, 0.7322], ["O", 0.0242, 0.9937, 0.8752], ["O", 0.923, 0.8764, 0.7676], ["O", 0.7723, 0.1067, 0.7948], ["Si", 0.021, 0.2978, 0.9476], ["O", 0.7803, 0.5677, 0.7225], ["O", 0.4825, 0.3973, 0.6795], ["Si", 0.7353, 0.0453, 0.8741], ["O", 0.8069, 0.6356, 0.6688], ["O", 0.4245, 0.9498, 0.7383], ["N", 0.6619, 0.6452, 0.9254], ["O", 0.3518, 0.1262, 0.9577], ["O", 0.1273, 0.682, 0.9203], ["Si", 0.9119, 0.5863, 0.7415], ["O", 0.2864, 0.6131, 0.6288], ["Si", 0.5017, 0.1982, 0.9373], ["O", 0.1642, 0.3352, 0.963], ["Si", 0.0188, 0.9295, 0.7964], ["O", 0.5483, 0.7253, 0.8763], ["N", 0.9615, 0.8298, 0.8267], ["O", 0.8221, 0.2141, 0.8724], ["Si", 0.773, 0.6742, 0.6998], ["N", 0.8732, 0.1541, 0.9598], ["O", 0.5768, 0.5085, 0.8767], ["Si", 0.4684, 0.5218, 0.6952], ["O", 0.6705, 0.8836, 0.9585], ["O", 0.3026, 0.5224, 0.8662], ["O", 0.4946, 0.3076, 0.9159], ["O", 0.3888, 0.1618, 0.7507], ["O", 0.0631, 0.7576, 0.8715], ["O", 0.0095, 0.6124, 0.8226], ["Si", 0.8067, 0.5142, 0.6494], ["O", 0.4845, 0.9579, 0.9653], ["Si", 0.5915, 0.3168, 0.8281], ["Si", 0.4772, 0.3457, 0.8839], ["O", 0.4739, 0.8333, 0.918], ["O", 0.8077, 0.9867, 0.8522], ["O", 0.0322, 0.75, 0.7372], ["O", 0.411, 0.4793, 0.7267], ["O", 0.3563, 0.5479, 0.678], ["O", 0.9679, 0.4851, 0.7296], ["O", 0.0209, 0.2656, 0.9145], ["O", 0.6939, 0.9191, 0.633], ["O", 0.9833, 0.4545, 0.8942], ["Si", 0.5087, 0.127, 0.7393], ["O", 0.621, 0.6598, 0.6971], ["O", 0.5028, 0.5879, 0.8282], ["O", 0.3127, 0.2984, 0.8803], ["O", 0.1875, 0.4751, 0.7452], ["N", 0.9316, 0.5957, 0.6247], ["O", 0.5299, 0.2263, 0.6561], ["Si", 0.193, 0.9784, 0.95], ["O", 0.2958, 0.0102, 0.6662], ["O", 0.9509, 0.7721, 0.9163], ["O", 0.9307, 0.2511, 0.7496], ["O", 0.9058, 0.9647, 0.9259], ["O", 0.571, 0.9894, 0.8696], ["O", 0.406, 0.6807, 0.9647], ["Si", 0.4573, 0.05, 0.6552], ["Si", 0.9757, 0.3104, 0.8853], ["Si", 0.2074, 0.0786, 0.6518], ["O", 0.8807, 0.833, 0.7106], ["Si", 0.8726, 0.5075, 0.8045], ["O", 0.147, 0.1504, 0.6734], ["Si", 0.9017, 0.2528, 0.7833], ["Si", 0.0661, 0.7638, 0.8375], ["N", 0.431, 0.4679, 0.6307]]}, "structure_after_r2scan": {"lattice_angstrom": [[9.567, 5.524, 0.0], [-9.567, 5.524, 0.0], [0.0, 0.0, 47.364]], "sites_fractional": [["Ga", 0.9896, 0.5127, 0.5951], ["Ga", 0.1631, 0.8401, 0.5906], ["Ga", 0.0068, 0.9989, 0.5939], ["Ga", 0.1645, 0.3416, 0.59], ["Ga", 0.3287, 0.6675, 0.5926], ["Ga", 0.3297, 0.1737, 0.591], ["Ga", 0.4945, 0.5059, 0.5935], ["Ga", 0.6717, 0.8464, 0.5962], ["Ga", 0.4928, 0.9984, 0.5911], ["Ga", 0.6618, 0.3402, 0.5906], ["Ga", 0.8411, 0.6561, 0.5947], ["Ga", 0.8308, 0.1734, 0.591], ["N", 0.1641, 0.6734, 0.5797], ["N", 0.3269, 0.0061, 0.578], ["N", 0.1625, 0.1726, 0.5793], ["N", 0.33, 0.5039, 0.577], ["N", 0.4997, 0.8332, 0.5796], ["N", 0.4951, 0.3375, 0.5783], ["N", 0.6723, 0.6734, 0.5832], ["N", 0.8416, 0.0071, 0.5801], ["N", 0.6571, 0.1681, 0.5784], ["N", 0.8237, 0.4934, 0.5752], ["N", 0.9939, 0.8304, 0.5785], ["N", 0.9995, 0.3462, 0.5803], ["Ga", 0.1661, 0.6669, 0.5381], ["Ga", 0.3325, 0.0007, 0.537], ["Ga", 0.1656, 0.1671, 0.5374], ["Ga", 0.3337, 0.5007, 0.5368], ["Ga", 0.5004, 0.8325, 0.5382], ["Ga", 0.5001, 0.3344, 0.5374], ["Ga", 0.6686, 0.6683, 0.5398], ["Ga", 0.8344, 0.0, 0.5385], ["Ga", 0.6649, 0.1674, 0.5374], ["Ga", 0.8324, 0.4994, 0.5361], ["Ga", 0.9982, 0.8321, 0.5375], ["Ga", 0.9999, 0.3363, 0.5381], ["N", 0.0, 0.5, 0.524], ["N", 0.1667, 0.8333, 0.524], ["N", 0.0, 0.0, 0.524], ["N", 0.1667, 0.3333, 0.524], ["N", 0.3333, 0.6667, 0.524], ["N", 0.3333, 0.1667, 0.524], ["N", 0.5, 0.5, 0.524], ["N", 0.6667, 0.8333, 0.524], ["N", 0.5, 0.0, 0.524], ["N", 0.6667, 0.3333, 0.524], ["N", 0.8333, 0.6667, 0.524], ["N", 0.8333, 0.1667, 0.524], ["Ga", 0.0, 0.5, 0.4827], ["Ga", 0.1667, 0.8333, 0.4827], ["Ga", 0.0, 0.0, 0.4827], ["Ga", 0.1667, 0.3333, 0.4827], ["Ga", 0.3333, 0.6667, 0.4827], ["Ga", 0.3333, 0.1667, 0.4827], ["Ga", 0.5, 0.5, 0.4827], ["Ga", 0.6667, 0.8333, 0.4827], ["Ga", 0.5, 0.0, 0.4827], ["Ga", 0.6667, 0.3333, 0.4827], ["Ga", 0.8333, 0.6667, 0.4827], ["Ga", 0.8333, 0.1667, 0.4827], ["N", 0.1667, 0.6667, 0.4692], ["N", 0.3333, 1.0, 0.4692], ["N", 0.1667, 0.1667, 0.4692], ["N", 0.3333, 0.5, 0.4692], ["N", 0.5, 0.8333, 0.4692], ["N", 0.5, 0.3333, 0.4692], ["N", 0.6667, 0.6667, 0.4692], ["N", 0.8333, 1.0, 0.4692], ["N", 0.6667, 0.1667, 0.4692], ["N", 0.8333, 0.5, 0.4692], ["N", 0.0, 0.8333, 0.4692], ["N", 1.0, 0.3333, 0.4692], ["Ga", 0.1667, 0.6667, 0.4279], ["Ga", 0.3333, 1.0, 0.4279], ["Ga", 0.1667, 0.1667, 0.4279], ["Ga", 0.3333, 0.5, 0.4279], ["Ga", 0.5, 0.8333, 0.4279], ["Ga", 0.5, 0.3333, 0.4279], ["Ga", 0.6667, 0.6667, 0.4279], ["Ga", 0.8333, 1.0, 0.4279], ["Ga", 0.6667, 0.1667, 0.4279], ["Ga", 0.8333, 0.5, 0.4279], ["Ga", 0.0, 0.8333, 0.4279], ["Ga", 1.0, 0.3333, 0.4279], ["N", 0.0, 0.5, 0.4144], ["N", 0.1667, 0.8333, 0.4144], ["N", 0.0, 0.0, 0.4144], ["N", 0.1667, 0.3333, 0.4144], ["N", 0.3333, 0.6667, 0.4144], ["N", 0.3333, 0.1667, 0.4144], ["N", 0.5, 0.5, 0.4144], ["N", 0.6667, 0.8333, 0.4144], ["N", 0.5, 0.0, 0.4144], ["N", 0.6667, 0.3333, 0.4144], ["N", 0.8333, 0.6667, 0.4144], ["N", 0.8333, 0.1667, 0.4144], ["Ga", 0.0, 0.5, 0.373], ["Ga", 0.1667, 0.8333, 0.373], ["Ga", 0.0, 0.0, 0.373], ["Ga", 0.1667, 0.3333, 0.373], ["Ga", 0.3333, 0.6667, 0.373], ["Ga", 0.3333, 0.1667, 0.373], ["Ga", 0.5, 0.5, 0.373], ["Ga", 0.6667, 0.8333, 0.373], ["Ga", 0.5, 0.0, 0.373], ["Ga", 0.6667, 0.3333, 0.373], ["Ga", 0.8333, 0.6667, 0.373], ["Ga", 0.8333, 0.1667, 0.373], ["N", 0.1667, 0.6667, 0.3595], ["N", 0.3333, 1.0, 0.3595], ["N", 0.1667, 0.1667, 0.3595], ["N", 0.3333, 0.5, 0.3595], ["N", 0.5, 0.8333, 0.3595], ["N", 0.5, 0.3333, 0.3595], ["N", 0.6667, 0.6667, 0.3595], ["N", 0.8333, 1.0, 0.3595], ["N", 0.6667, 0.1667, 0.3595], ["N", 0.8333, 0.5, 0.3595], ["N", 0.0, 0.8333, 0.3595], ["N", 1.0, 0.3333, 0.3595], ["H", 0.3333, 1.0, 0.338], ["H", 0.1667, 0.1667, 0.338], ["H", 0.3333, 0.5, 0.338], ["H", 0.5, 0.8333, 0.338], ["H", 0.6667, 0.6667, 0.338], ["H", 0.6667, 0.1667, 0.338], ["H", 0.8333, 0.5, 0.338], ["H", 0.0, 0.8333, 0.338], ["H", 1.0, 0.3333, 0.338], ["Ga", 0.0027, 0.4927, 0.998], ["Ga", 0.1709, 0.8305, 0.002], ["Ga", 0.0097, 0.9936, 0.9991], ["Ga", 0.1684, 0.328, 0.0007], ["Ga", 0.3425, 0.6665, 0.0003], ["Ga", 0.3341, 0.1598, 0.9988], ["Ga", 0.5008, 0.4991, 0.0048], ["Ga", 0.6723, 0.8335, 0.9991], ["Ga", 0.5012, 0.9949, 0.0019], ["Ga", 0.6644, 0.3225, 0.9963], ["Ga", 0.8391, 0.6687, 0.0014], ["Ga", 0.836, 0.1583, 0.9984], ["N", 0.169, 0.6588, 0.0121], ["N", 0.3377, 0.0005, 0.0149], ["N", 0.1735, 0.166, 0.014], ["N", 0.3337, 0.496, 0.0141], ["N", 0.5079, 0.8314, 0.0154], ["N", 0.5014, 0.3303, 0.0118], ["N", 0.6661, 0.665, 0.0138], ["N", 0.8409, 0.9942, 0.0127], ["N", 0.6717, 0.1637, 0.0129], ["N", 0.8336, 0.4933, 0.0104], ["N", 0.0054, 0.8299, 0.0158], ["N", 0.9997, 0.3293, 0.0133], ["Ga", 0.1665, 0.6652, 0.0542], ["Ga", 0.334, 0.0006, 0.0553], ["Ga", 0.1676, 0.1663, 0.0546], ["Ga", 0.3323, 0.4995, 0.0554], ["Ga", 0.5015, 0.8335, 0.0554], ["Ga", 0.4998, 0.3312, 0.0545], ["Ga", 0.6672, 0.6683, 0.0553], ["Ga", 0.8346, 0.9993, 0.0541], ["Ga", 0.6679, 0.1663, 0.054], ["Ga", 0.8334, 0.4983, 0.0535], ["Ga", 0.001, 0.8342, 0.0556], ["Ga", 0.9993, 0.3327, 0.0544], ["N", 0.0, 0.5, 0.0683], ["N", 0.1667, 0.8333, 0.0683], ["N", 0.0, 0.0, 0.0683], ["N", 0.1667, 0.3333, 0.0683], ["N", 0.3333, 0.6667, 0.0683], ["N", 0.3333, 0.1667, 0.0683], ["N", 0.5, 0.5, 0.0683], ["N", 0.6667, 0.8333, 0.0683], ["N", 0.5, 0.0, 0.0683], ["N", 0.6667, 0.3333, 0.0683], ["N", 0.8333, 0.6667, 0.0683], ["N", 0.8333, 0.1667, 0.0683], ["Ga", 0.0, 0.5, 0.1097], ["Ga", 0.1667, 0.8333, 0.1097], ["Ga", 0.0, 0.0, 0.1097], ["Ga", 0.1667, 0.3333, 0.1097], ["Ga", 0.3333, 0.6667, 0.1097], ["Ga", 0.3333, 0.1667, 0.1097], ["Ga", 0.5, 0.5, 0.1097], ["Ga", 0.6667, 0.8333, 0.1097], ["Ga", 0.5, 0.0, 0.1097], ["Ga", 0.6667, 0.3333, 0.1097], ["Ga", 0.8333, 0.6667, 0.1097], ["Ga", 0.8333, 0.1667, 0.1097], ["N", 0.1667, 0.6667, 0.1232], ["N", 0.3333, 1.0, 0.1232], ["N", 0.1667, 0.1667, 0.1232], ["N", 0.3333, 0.5, 0.1232], ["N", 0.5, 0.8333, 0.1232], ["N", 0.5, 0.3333, 0.1232], ["N", 0.6667, 0.6667, 0.1232], ["N", 0.8333, 1.0, 0.1232], ["N", 0.6667, 0.1667, 0.1232], ["N", 0.8333, 0.5, 0.1232], ["N", 0.0, 0.8333, 0.1232], ["N", 1.0, 0.3333, 0.1232], ["Ga", 0.1667, 0.6667, 0.1645], ["Ga", 0.3333, 1.0, 0.1645], ["Ga", 0.1667, 0.1667, 0.1645], ["Ga", 0.3333, 0.5, 0.1645], ["Ga", 0.5, 0.8333, 0.1645], ["Ga", 0.5, 0.3333, 0.1645], ["Ga", 0.6667, 0.6667, 0.1645], ["Ga", 0.8333, 1.0, 0.1645], ["Ga", 0.6667, 0.1667, 0.1645], ["Ga", 0.8333, 0.5, 0.1645], ["Ga", 0.0, 0.8333, 0.1645], ["Ga", 1.0, 0.3333, 0.1645], ["N", 0.0, 0.5, 0.178], ["N", 0.1667, 0.8333, 0.178], ["N", 0.0, 0.0, 0.178], ["N", 0.1667, 0.3333, 0.178], ["N", 0.3333, 0.6667, 0.178], ["N", 0.3333, 0.1667, 0.178], ["N", 0.5, 0.5, 0.178], ["N", 0.6667, 0.8333, 0.178], ["N", 0.5, 0.0, 0.178], ["N", 0.6667, 0.3333, 0.178], ["N", 0.8333, 0.6667, 0.178], ["N", 0.8333, 0.1667, 0.178], ["Ga", 0.0, 0.5, 0.2193], ["Ga", 0.1667, 0.8333, 0.2193], ["Ga", 0.0, 0.0, 0.2193], ["Ga", 0.1667, 0.3333, 0.2193], ["Ga", 0.3333, 0.6667, 0.2193], ["Ga", 0.3333, 0.1667, 0.2193], ["Ga", 0.5, 0.5, 0.2193], ["Ga", 0.6667, 0.8333, 0.2193], ["Ga", 0.5, 0.0, 0.2193], ["Ga", 0.6667, 0.3333, 0.2193], ["Ga", 0.8333, 0.6667, 0.2193], ["Ga", 0.8333, 0.1667, 0.2193], ["N", 0.1667, 0.6667, 0.2328], ["N", 0.3333, 1.0, 0.2328], ["N", 0.1667, 0.1667, 0.2328], ["N", 0.3333, 0.5, 0.2328], ["N", 0.5, 0.8333, 0.2328], ["N", 0.5, 0.3333, 0.2328], ["N", 0.6667, 0.6667, 0.2328], ["N", 0.8333, 1.0, 0.2328], ["N", 0.6667, 0.1667, 0.2328], ["N", 0.8333, 0.5, 0.2328], ["N", 0.0, 0.8333, 0.2328], ["N", 1.0, 0.3333, 0.2328], ["H", 0.3333, 1.0, 0.2544], ["H", 0.1667, 0.1667, 0.2544], ["H", 0.3333, 0.5, 0.2544], ["H", 0.5, 0.8333, 0.2544], ["H", 0.6667, 0.6667, 0.2544], ["H", 0.6667, 0.1667, 0.2544], ["H", 0.8333, 0.5, 0.2544], ["H", 0.0, 0.8333, 0.2544], ["H", 1.0, 0.3333, 0.2544], ["N", 0.2589, 0.3362, 0.825], ["O", 0.0525, 0.3182, 0.6987], ["Si", 0.7453, 0.0614, 0.6489], ["O", 0.5841, 0.175, 0.8183], ["Si", 0.9375, 0.9649, 0.8438], ["Si", 0.7974, 0.0159, 0.9374], ["O", 0.7897, 0.7756, 0.8777], ["O", 0.3099, 0.8679, 0.8845], ["O", 0.8593, 0.3693, 0.7915], ["O", 0.7885, 0.3816, 0.6693], ["Si", 0.0315, 0.3811, 0.7292], ["Si", 0.1582, 0.812, 0.8985], ["N", 0.5819, 0.2182, 0.7113], ["Si", 0.9167, 0.883, 0.8982], ["Si", 0.6526, 0.2363, 0.6814], ["O", 0.6154, 0.2727, 0.9597], ["Si", 0.4138, 0.4473, 0.8086], ["Si", 0.6343, 0.6617, 0.8906], ["O", 0.0397, 0.3047, 0.7972], ["Si", 0.8041, 0.6671, 0.936], ["O", 0.4928, 0.3578, 0.8056], ["Si", 0.4832, 0.3514, 0.6462], ["Si", 0.3048, 0.4902, 0.6454], ["N", 0.0161, 0.0652, 0.8144], ["Si", 0.465, 0.9482, 0.8967], ["Si", 0.3484, 0.5419, 0.7495], ["O", 0.2512, 0.7316, 0.7808], ["N", 0.4758, 0.923, 0.7921], ["O", 0.8379, 0.7339, 0.9674], ["Si", 0.4334, 0.6519, 0.8506], ["Si", 0.0542, 0.2277, 0.6718], ["O", 0.0854, 0.0247, 0.964], ["O", 0.3852, 0.5022, 0.7795], ["O", 0.0973, 0.9769, 0.6271], ["O", 0.3328, 0.2016, 0.6314], ["O", 0.0049, 0.4501, 0.9537], ["O", 0.1944, 0.2161, 0.7728], ["Si", 0.2321, 0.3637, 0.8591], ["Si", 0.4943, 0.832, 0.9503], ["O", 0.0669, 0.3069, 0.8627], ["O", 0.421, 0.9576, 0.6266], ["O", 0.1429, 0.342, 0.6449], ["Si", 0.3268, 0.8123, 0.8109], ["O", 0.802, 0.1932, 0.6272], ["Si", 0.982, 0.8703, 0.7361], ["O", 0.4992, 0.0836, 0.916], ["O", 0.8942, 0.1073, 0.6657], ["O", 0.1664, 0.9756, 0.7829], ["O", 0.8637, 0.5785, 0.7737], ["O", 0.6505, 0.432, 0.6294], ["O", 0.7343, 0.4523, 0.8254], ["O", 0.1753, 0.8442, 0.9645], ["O", 0.8429, 0.5387, 0.9367], ["O", 0.4219, 0.7118, 0.7465], ["O", 0.3741, 0.7381, 0.8343], ["Si", 0.98, 0.5371, 0.9258], ["Si", 0.2214, 0.098, 0.7586], ["Si", 0.1277, 0.2289, 0.8029], ["O", 0.2208, 0.8511, 0.8269], ["O", 0.7275, 0.0286, 0.9086], ["O", 0.19, 0.9576, 0.9156], ["Si", 0.6074, 0.0903, 0.793], ["O", 0.609, 0.1664, 0.764], ["Si", 0.3932, 0.8298, 0.7612], ["N", 0.6167, 0.0701, 0.6682], ["O", 0.5109, 0.2728, 0.8585], ["O", 0.1161, 0.0245, 0.7316], ["O", 0.0198, 0.9935, 0.8744], ["O", 0.9135, 0.8724, 0.767], ["O", 0.763, 0.1052, 0.7936], ["Si", 0.0187, 0.3018, 0.9475], ["O", 0.7759, 0.5631, 0.7216], ["O", 0.4767, 0.3872, 0.6794], ["Si", 0.7304, 0.049, 0.8738], ["O", 0.8054, 0.6329, 0.6681], ["O", 0.4143, 0.9451, 0.7374], ["N", 0.6563, 0.6511, 0.9249], ["O", 0.3456, 0.1241, 0.9573], ["O", 0.1214, 0.6826, 0.9201], ["Si", 0.9093, 0.5858, 0.7407], ["O", 0.2834, 0.6042, 0.6286], ["Si", 0.4944, 0.1971, 0.9365], ["O", 0.1619, 0.3384, 0.9628], ["Si", 0.0103, 0.9273, 0.7957], ["O", 0.5464, 0.729, 0.8754], ["N", 0.955, 0.8287, 0.8262], ["O", 0.8137, 0.2178, 0.8722], ["Si", 0.7684, 0.6699, 0.6992], ["N", 0.8713, 0.1573, 0.9595], ["O", 0.5674, 0.5072, 0.8767], ["Si", 0.4633, 0.512, 0.6953], ["O", 0.6682, 0.8889, 0.9581], ["O", 0.2999, 0.5269, 0.8665], ["O", 0.4846, 0.3051, 0.9152], ["O", 0.3777, 0.1574, 0.7491], ["O", 0.0556, 0.7558, 0.8713], ["O", 0.9992, 0.6077, 0.8225], ["Si", 0.8066, 0.511, 0.6494], ["O", 0.4745, 0.952, 0.9651], ["Si", 0.58, 0.3139, 0.8271], ["Si", 0.466, 0.3445, 0.8831], ["O", 0.4689, 0.8324, 0.9175], ["O", 0.8041, 0.9894, 0.8527], ["O", 0.0271, 0.7501, 0.7359], ["O", 0.4099, 0.4757, 0.7269], ["O", 0.348, 0.5336, 0.6779], ["O", 0.9668, 0.4863, 0.7283], ["O", 0.0177, 0.2757, 0.9143], ["O", 0.6903, 0.9133, 0.6325], ["O", 0.9573, 0.452, 0.8967], ["Si", 0.4977, 0.122, 0.7384], ["O", 0.6149, 0.6511, 0.6955], ["O", 0.4962, 0.5863, 0.828], ["O", 0.3016, 0.2991, 0.8801], ["O", 0.183, 0.4692, 0.7435], ["N", 0.9314, 0.5927, 0.6246], ["O", 0.5297, 0.2209, 0.6546], ["Si", 0.1857, 0.978, 0.9492], ["O", 0.2956, 0.0059, 0.6665], ["O", 0.9443, 0.7762, 0.9168], ["O", 0.9222, 0.2494, 0.7483], ["O", 0.9018, 0.9708, 0.9242], ["O", 0.5657, 0.9899, 0.8691], ["O", 0.4072, 0.6802, 0.9646], ["Si", 0.456, 0.0438, 0.6554], ["Si", 0.9656, 0.3177, 0.8856], ["Si", 0.207, 0.0724, 0.6518], ["O", 0.8727, 0.8291, 0.7098], ["Si", 0.864, 0.5054, 0.8036], ["O", 0.1448, 0.1443, 0.6728], ["Si", 0.8924, 0.251, 0.7821], ["Si", 0.0573, 0.7604, 0.837], ["N", 0.4297, 0.4612, 0.6304]]}, "definitions": "The barrier for holes is the channel's valence edge less the insulator's, and that for electrons is the insulator's conduction edge less the channel's. By our own rule, the glass's valence edge passes over one filled level for every 20 anions, which in oxides usually puts it 0.2 to 0.7 eV under the highest, and with nitrogen can put it further. Its conduction edge passes over up to as many empty levels that are spread over fewer than ten atoms.", "run_times": ["r²SCAN and HSE06 on the channel's crystal (4 atoms): 11 s on 16 vCPUs (Intel Xeon).", "melt, quench and vibrations of the glass with PET-MAD, 6 runs (119 atoms): 1,652 to 2,579 s each on 4 vCPUs (AMD EPYC).", "r²SCAN relaxation of the glass in the DFT code, 6 runs (119 atoms): 101 to 241 s each on 16 vCPUs (AMD EPYC, Intel Xeon).", "levels of the glass in the DFT code, once with HSE06 and twice with dielectric-dependent PBE0, 6 runs (119 atoms): 208 to 285 s each on 16 vCPUs (AMD EPYC).", "melt and quench of the insulator on the channel with PET-MAD, 10 runs (301 atoms): 789 to 1,526 s each on 16 vCPUs (AMD EPYC, Intel Xeon).", "r²SCAN relaxation of the stack in the DFT code, 10 runs (391 atoms): 359 to 948 s each on 16 vCPUs (AMD EPYC, Intel Xeon)."]}